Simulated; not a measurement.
{"formula": "BaCaZn17", "space_group": "R3m", "property": "electric field gradients and quadrupole couplings", "method": {"name": "r²SCAN", "program": "dft", "known_error": "In our tests on 74 crystals, 83 quadrupole couplings of various elements lay typically 10% from the measured ones, and within 25% four times in five, though small ones can be far off."}, "notes": ["The gradients are for atoms at rest. Vzz is the tensor's principal value of largest size. A coupling is the size of eQVzz/h, for the isotope's tabulated quadrupole moment Q (Stone, IAEA, INDC(NDS)-0833, 2021). A site's number counts its element's sites in the structure's order."], "caution": "Some of these results are doubtful; see the notes after them.", "values": {"sites": {"Ba": {"Vzz_1e21_V_per_m2": null}, "Ca": {"Vzz_1e21_V_per_m2": -0.12, "asymmetry": 0.0, "isotope": "43Ca", "quadrupole_coupling_size_MHz": 0.118, "highest_NQR_line_MHz": 0.025}, "Zn1": {"Vzz_1e21_V_per_m2": -1.9, "asymmetry": 0.0, "Vzz_axis": "along c (towards a neighbouring Zn)", "isotope": "67Zn", "quadrupole_coupling_size_MHz": 5.6, "highest_NQR_line_MHz": 1.68}, "Zn2": {"Vzz_1e21_V_per_m2": -2.05, "asymmetry": 0.0, "Vzz_axis": "along c (towards a neighbouring Zn)", "isotope": "67Zn", "quadrupole_coupling_size_MHz": 6.04, "highest_NQR_line_MHz": 1.81}, "Zn3": {"Vzz_1e21_V_per_m2": -1.01, "asymmetry": 0.36, "Vzz_axis": "at right angles to c", "isotope": "67Zn", "quadrupole_coupling_size_MHz": 2.97, "highest_NQR_line_MHz": 0.868}, "Zn4": {"Vzz_1e21_V_per_m2": -1.56, "asymmetry": 0.28, "Vzz_axis": "at 33° to its shortest bond (to Zn)", "isotope": "67Zn", "quadrupole_coupling_size_MHz": 4.6, "highest_NQR_line_MHz": 1.36}, "Zn5": {"Vzz_1e21_V_per_m2": -1.09, "asymmetry": 0.86, "Vzz_axis": "at right angles to c", "isotope": "67Zn", "quadrupole_coupling_size_MHz": 3.22, "highest_NQR_line_MHz": 0.871}, "Zn6": {"Vzz_1e21_V_per_m2": 2.99, "asymmetry": 0.97, "Vzz_axis": "at right angles to c", "isotope": "67Zn", "quadrupole_coupling_size_MHz": 8.82, "highest_NQR_line_MHz": 2.35}}}, "structure": {"cell": {"a": 9.088, "c": 13.269}, "sites": [["Ba", "3a", 0, 0, 0.001], ["Ca", "3a", 0, 0, 0.322], ["Zn", "3a", 0, 0, 0.5591], ["Zn", "3a", 0, 0, 0.7551], ["Zn", "9b", 0.1682, 0.8318, 0.15], ["Zn", "9b", 0.1666, 0.8334, 0.4927], ["Zn", "9b", 0.1686, 0.8314, 0.8379], ["Zn", "18c", 0.0465, 0.3773, 0.3263]], "relaxed_in": "r²SCAN", "starting_structure": "a calculated one from the Alexandria database"}, "ground_state": {"method": "r²SCAN", "program": "dft", "energy_above_hull_meV_per_atom": 63, "magnetic_order": "none"}, "notes_on_the_results": {"notes": ["In 10²¹ V/m², Vzz comes out as −0.42 (asymmetry 0.00) at Ba. That isn't given as a value, since it changes much with the k-points.", "At Zn3, a coarser mesh of k-points changes the gradient by 6%.", "At Zn5, a coarser mesh of k-points changes the gradient by 8%.", "At Ca, a coarser mesh of k-points may change the gradient by up to a quarter, or by 0.04 × 10²¹ V/m² where it is small.", "Where the asymmetry is near 1, Vzz's sign and axis say little."]}, "run_times": {"this_property": ["r²SCAN single point with electric field gradients, 2 runs (19 atoms): 23 s (7×7×7 k-mesh) and 39 s (720 k-points) on 16 vCPUs (AMD EPYC)."]}}